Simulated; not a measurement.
{"formula": "BaGaSnH", "space_group": "P3m1", "property": "point defect", "of": {"defect": "interstitial H"}, "method": {"name": "HSE06 supercell at one k-point, with the atoms held where r²SCAN left them after a search in PBEsol, and corrected for its size", "program": "VASP 6.6.1, with our DFT code for the band gap and the permittivities, our DFT code for the step to the valence-band top, and pydefect 0.10.1 for the correction", "known_error": "Hydrogen's levels were 0.09 eV from measured ones on average in eight semiconductors. Any check of this hybrid's levels against measurement, here or in the notes, used r²SCAN's step from the supercell's highest filled level to the valence-band top. None was repeated with the hybrid's own step, which is used here. That step is calculated in our DFT code, and is taken to be the same in VASP."}, "notes": ["Only its likeliest places were calculated, so a lower one may have been missed. Only the nearest neighbours are listed, so longer bonds may be left out.", "The remaining notes are on the crystal's structure and ground state.", "With spin–orbit coupling a gap in r²SCAN is usually too narrow, so it needn't be nearer the real one than the gap without."], "caution": "Some of these results are doubtful; see the notes after them.", "values": {"host_band_gap_eV": 0.82, "stable_charges": [1, -1], "further_charges_may_be_stable": true, "transition_levels": [{"charges": "+1/-1", "above_valence_band_eV": 0.72, "below_conduction_band_eV": 0.1}]}, "structure": {"cell": {"a": 4.561, "c": 5.387}, "sites": [["Ba", "1a", 0, 0, 0], ["Ga", "1b", "1/3", "2/3", 0.4172], ["Sn", "1c", "2/3", "1/3", 0.5419], ["H", "1b", "1/3", "2/3", 0.0985]], "relaxed_in": "r²SCAN", "starting_structure": "a calculated one from the Materials Project"}, "ground_state": {"method": "r²SCAN", "program": "our DFT code", "energy_above_hull_meV_per_atom": 0, "magnetic_order": "none"}, "notes_on_the_results": {"notes": ["Charges from +1 to −1 were calculated, in a supercell of 48 atoms whose images lie 10.6 Å apart. There, at one mean-value k-point, away from Γ, VASP relaxed eleven defect structures with PBEsol, and then, with r²SCAN, the best at each charge that the defect held. A relaxation stops, often at its first step in the second functional, once it is predicted to gain under 4 meV more in the first or 8 meV in the second, and that gain is counted. One that runs out of steps may have up to 50 meV left. The size correction (after Kumagai and Oba) uses a static permittivity of 16 to 22 by axis. Across a direct gap of only 0.55 eV that permittivity may be too large, and so the correction too small.", "VASP then ran HSE06 on three of the defect's structures and on the perfect cell, with the atoms held. Those are the states that were stable in r²SCAN or might become so, and the hybrid hasn't tested any other charge. The valence-band top is the perfect cell's highest level, moved by HSE06's own step from its k-point to the true top, and the gap of 0.8 eV is HSE06's by our DFT code. These values leave out spin–orbit coupling, which narrows the ground state's gap by 0.13 eV. The step from the perfect cell's highest filled level to the valence-band top is 0.60 eV, by two HSE06 runs in our DFT code on r²SCAN's structures: the perfect supercell at its one k-point, and the crystal's own cell on a k-mesh. Having only one k-point shifts that level, usually downwards through the exact exchange, and counting the step from it cancels that error.", "As the Fermi level rises through the gap, the defect's charge goes from +1 to −1. (+1/−1) lies 0.72 eV above the valence-band top and 0.10 eV below the conduction-band bottom. It takes more than one electron at once, but there the charge 0 lies 0.09 eV higher, so near that a negative U isn't shown.", "Counting from the valence-band top, the study from r²SCAN's energies, in the same gap, has (+1/−1) at 0.74 eV.", "At a charge of −1, it has 1 Ga at 1.82 Å, 1 H at 1.89 Å and 3 Ba at 2.64 to 2.70 Å. At a charge of +1, it has 1 Sn at 1.79 Å.", "The level (+1/−1) lies so near the conduction-band bottom that the charge −1 may not be stable.", "The remaining notes are on the crystal's structure and ground state.", "At its size, the gap in r²SCAN is typically 20 to 40% too narrow, by our tests, and can be under half the real one."]}, "run_times": {"this_property": ["Our DFT code, r²SCAN single point (4 atoms, 5×5×5 k-mesh): 6 s on 4 vCPUs (Intel Xeon).", "Our DFT code, HSE06 single point (4 atoms, 144 k-points): 18 s on 16 vCPUs (Intel Xeon).", "Our DFT code, r²SCAN single point with band energies (4 atoms, 243 k-points, bands at 4 k-points): 8 s on 4 vCPUs (Intel Xeon).", "Our DFT code, r²SCAN DFPT Γ-point phonons, permittivity and Born charges with their ground state (4 atoms, 448 k-points, 1,183-point k-mesh for the density and further k-points of its own for the field's response): 34 s on 16 vCPUs (AMD EPYC).", "pydefect, finite-size charge corrections, 13 runs: 2 to 4 s each on 4 vCPUs, summing to 33 s.", "Our DFT code, HSE06 single point of the perfect supercell for the step to the valence-band top (48 atoms, 1 k-point): 30 s on 16 vCPUs (Intel Xeon).", "Our DFT code, HSE06 single point with band edges for the step to the valence-band top (4 atoms, 245 k-points): 20 s on 16 vCPUs (Intel Xeon).", "Its runs, timed or not, include those on the perfect crystal, and the semilocal search for the defect's structures."]}}